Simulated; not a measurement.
{"formula": "MgAu2F8", "space_group": "P2_1/c", "property": "relaxed structure and formation energy", "method": {"name": "r²SCAN", "program": "our DFT code", "known_error": "On oxides and halides in our tests, it missed measured formation enthalpies by 0.07 eV per atom and volumes by 1% on average. Its competing phases and elements may have used one too. Put on one zero, their energies agreed within 0.13 meV per atom in nine of ten, but about one magnetic run in fifty ended in another state."}, "notes": ["A learned potential took the relaxation's first steps, and DFT finished it. No distortion of lower symmetry was looked for, except any that an order of spins or orbitals brings, so the crystal may be unstable against one.", "The values with spin–orbit coupling rest on a further run, with no atom moved. All the others leave it out. In our tests on six compounds, our DFT code and VASP differed by 0.01 eV per atom on average in the coupling's effect on the formation energy.", "The hull is built from a list of measured and predicted phases of these elements, in the same method. Most of those were relaxed by a learned potential and then loosely by DFT, which in a few left the potential's cell as it was.", "In our tests the cohesive energies of 22 transition metals missed by 0.4 eV per atom on average, and a compound carries its elements' errors in proportion.", "A label such as F1 counts that element's sites, in the structure's order.", "The formation energy is relative to hcp Mg, fcc Au and F₂ molecules.", "In our tests on compounds of Rh, Ir, Pd, Pt or Au with oxygen or a halogen, the gap in r²SCAN was typically 30 to 50% narrower than HSE06's, which may itself be too wide.", "With spin–orbit coupling a gap in r²SCAN is usually too narrow, so it needn't be nearer the real one than the gap without."], "caution": "Some of these results are doubtful; see the notes after them.", "structure": {"cell": {"a": 5.494, "b": 5.543, "c": 10.694, "beta": 109.55}, "sites": [["Mg", "2a", 0, 0, 0], ["Au", "4e", 0.3715, 0.206, 0.3363], ["F", "4e", 0.0739, 0.0986, 0.19], ["F", "4e", 0.1671, 0.2109, 0.4553], ["F", "4e", 0.3251, 0.6866, 0.521], ["F", "4e", 0.4287, 0.6974, 0.2788]], "relaxed_in": "r²SCAN", "before_relaxation": {"source": "a measured one from the Crystallography Open Database", "space_group": "P2_1/c", "cell": {"a": 5.489, "b": 5.521, "c": 10.792, "beta": 109.4}, "sites": [["Mg", "2a", 0, 0, 0], ["Au", "4e", 0.3701, 0.2128, 0.3321], ["F", "4e", 0.0703, 0.1134, 0.1869], ["F", "4e", 0.1618, 0.2179, 0.4455], ["F", "4e", 0.3291, 0.691, 0.5259], ["F", "4e", 0.4268, 0.7025, 0.2773]]}}, "values": {"formation_energy_eV_per_atom": -1.918, "energy_above_hull_meV_per_atom": 0, "cohesive_energy_eV_per_atom": 3.33, "band_gap_eV": 2.57, "gap_is_direct": false, "least_direct_gap_eV": 2.58, "density_g_per_cm3": 6.17, "volume_Å3_per_atom": 13.95, "magnetic_order": "none", "formation_energy_with_spin_orbit_eV_per_atom": -1.939, "band_gap_with_spin_orbit_eV": 2.43, "least_direct_gap_with_spin_orbit_eV": 2.45, "dimensions_of_bonding": 3, "is_polar": false, "nearest_neighbours_Å": {"Au–F": 1.9, "Mg–F": 1.98}, "neighbours": {"Mg": "6 F (2 at 1.98 and 4 at 2.01 Å) [MgF₆ octahedron, angles 81 to 99°]", "Au": "4 F (1 at 1.90, 2 at 1.94 and 1 at 1.96 Å) [AuF₄ square]", "F1": "1 Au at 1.94 Å and 1 Mg at 2.01 Å", "F2": "1 Au at 1.96 Å and 1 Mg at 1.98 Å", "F3": "1 Au at 1.94 Å and 1 Mg at 2.01 Å", "F4": "1 Au at 1.90 Å"}, "shortest_distances_of_other_pairs_Å": {"Mg–Au": 3.5, "Au–Au": 3.85}, "lowest_mixture_of_other_formulas": [{"formula": "AuF3", "space_group": "P6_122", "share_of_atoms": 0.727, "formation_energy_eV_per_atom": -1.152, "structure_is_from": "the Materials Project"}, {"formula": "MgF2", "space_group": "P4_2/mnm", "share_of_atoms": 0.273, "formation_energy_eV_per_atom": -3.835, "structure_is_from": "the Materials Project"}], "energy_above_that_mixture_meV_per_atom": -34}, "measured": ["Measured at an unlisted temperature: a = 5.489 Å, b = 5.521 Å, c = 10.792 Å and β = 109.40° (Müller, Zeitschrift für anorganische und allgemeine Chemie, 1987; COD 1510402). The relaxed volume is 0.5% smaller. In the measured cell, the relaxed fractional coordinates put every atom within 0.11 Å of its measured place.", "Measured: volume 14.02 Å³/atom (diffraction)."], "notes_on_the_results": {"notes": ["Through its 6 F, Mg shares corners with 6 Au. Through its 4 F, Au shares corners with 3 Mg.", "Learned potentials relaxed some other structures of this formula and put them higher, and DFT didn't calculate them, so one may still be lower.", "No moments survive from a start with parallel spins.", "The band gap is indirect, from the zone-boundary point k = (0, 0.5, 0.5) to the zone-boundary point k = (0.5, 0, 0). The least direct gap lies at the zone-boundary point k = (0.5, 0.5, 0). Here k is in the reciprocal axes of the conventional cell."]}, "run_times": {"relaxation_and_ground_state": ["Our DFT code, r²SCAN single point, 2 runs (22 atoms): 11 s (24 k-points) and 17 s (36 k-points, spin-polarised) on 4 vCPUs (AMD EPYC).", "Our DFT code, r²SCAN single point (22 atoms, 140 k-points): 10 s on 16 vCPUs (AMD EPYC).", "Our DFT code, r²SCAN relaxation (22 atoms, 36 k-points, 7 steps): 11 s on 16 vCPUs (AMD EPYC).", "Our DFT code, r²SCAN single point with band energies, 2 runs (22 atoms, 36 k-points): 9 s (bands at 52 k-points) and 11 s (bands at 95 k-points) on 16 vCPUs (AMD EPYC).", "Our DFT code, r²SCAN single point with band energies (22 atoms, 36 k-points, bands at 15 k-points): 15 s on 4 vCPUs (AMD EPYC).", "Our DFT code, r²SCAN+SOC single point with band energies, 2 runs (22 atoms, 24 k-points): 14 s (bands at 13 k-points) and 22 s (with a search for the band edges over many further k-points) on 16 vCPUs.", "Together these used 23 vCPU-minutes."]}}